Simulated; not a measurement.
{"formula": "Ti6Pd5Au", "space_group": "Cmmm", "property": "magnetic ground state among collinear orders", "method": {"name": "r²SCAN", "program": "dft", "known_error": "On metals with no moment on V to Ni or in an f shell in our tests, it told rightly whether a magnet has a net moment or is an antiferromagnet in 4 of 7, gave moments to 7 of 18 that have no magnetic order, and made weak magnets' moments several times too large. Its competing phases and elements may have used any of our builds. Put on one zero, their energies agreed within 0.13 meV per atom in nine of ten, but about one magnetic run in fifty ended in another state."}, "notes": ["The moments are spins alone, and a site's is that within a sphere whose radius is about 0.4 of its atom's shortest bond.", "A label such as Ti1 counts that element's sites, in the structure's order.", "The values with spin–orbit coupling rest on a further run, with no atom moved and the spins started along c. All the others leave it out.", "r²SCAN can give a metal moments that are too large, or that the real one lacks, and can choose the wrong order."], "caution": "Some of these results are doubtful; see the notes after them.", "values": {"magnetic_order": "antiferromagnetic", "kind_of_order_is_decided_in_this_method": true, "net_moment_μB_per_formula_unit": 0.0, "site_moments_μB": {"Ti1": [0.68, -0.68], "Ti2": [0.68, -0.68]}, "with_spin_orbit": {"sizes_of_spin_moments_μB": {"Ti": 0.68}}, "without_it_on_the_same_k_points": {"sizes_of_spin_moments_μB": {"Ti": 0.69}}, "list_of_orders": [{"order": "the ground state's order (spins opposed in none of the Ti2–Ti2 pairs at 2.82 Å, none of the Ti1–Ti2 pairs at 2.84 Å, all of the Ti1–Ti1 pairs at 3.82 Å and all of the Ti2–Ti2 pairs at 3.94 Å)", "energy_meV_per_magnetic_atom": -8.8}, {"order": "spins opposed in none of the Ti2–Ti2 pairs at 2.82 Å, none of the Ti1–Ti2 pairs at 2.84 Å, all of the Ti1–Ti1 pairs at 3.82 Å and none of the Ti2–Ti2 pairs at 3.94 Å", "energy_meV_per_magnetic_atom": -7.3}, {"order": "spins opposed in none of the Ti2–Ti2 pairs at 2.82 Å, none of the Ti1–Ti2 pairs at 2.84 Å, none of the Ti1–Ti1 pairs at 3.82 Å and all of the Ti2–Ti2 pairs at 3.94 Å", "energy_meV_per_magnetic_atom": -5.4}, {"order": "parallel spins", "energy_meV_per_magnetic_atom": 0}, {"order": "spins opposed in all of the Ti2–Ti2 pairs at 2.82 Å, none of the Ti1–Ti2 pairs at 2.84 Å, all of the Ti1–Ti1 pairs at 3.82 Å and all of the Ti2–Ti2 pairs at 3.94 Å", "energy_meV_per_magnetic_atom": 10.2}]}, "structure": {"cell": {"a": 4.003, "b": 12.021, "c": 7.803}, "sites": [["Ti", "4k", 0, 0, 0.2449], ["Ti", "8n", 0, 0.3324, 0.2479], ["Pd", "2b", 0.5, 0, 0], ["Pd", "4i", 0, 0.1667, 0], ["Pd", "4j", 0, 0.1678, 0.5], ["Au", "2c", 0.5, 0, 0.5]], "relaxed_in": "r²SCAN", "starting_structure": "a calculated one from the Alexandria database"}, "ground_state": {"method": "r²SCAN", "program": "dft", "energy_above_hull_meV_per_atom": 22}, "notes_on_the_results": {"notes": ["By their coarse meshes of k-points, the list's energies can be several meV off.", "Spins are parallel out to 2.84 Å, and opposed in all of the Ti1–Ti1 pairs at 3.82 Å and in all of the Ti2–Ti2 pairs at 3.87 Å. The spins form alternating (001) layers, 4.0 Å apart.", "This is the lowest state found from 35 collinear starts. The list's distances and energies, per Ti, are from rougher runs with fewer k-points, on the structure relaxed from parallel spins. With the full k-points, and relaxed only where that promised a gain, this state lies 7.8 meV per Ti below parallel spins. Relaxing this order promised next to no gain, so its structure is the one to which the parallel start relaxed. The list leaves out further states, from +12.3 up."]}}